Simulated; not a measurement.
{"formula": "Nb3SeI3Br4", "space_group": "P3m1", "property": "refractive index and optical absorption", "method": {"name": "r²SCAN+rVV10 by independent particles, moved to HSE06's gap, without excitons, local fields, phonons or spin–orbit coupling", "program": "dft", "known_error": "In our tests on 54 crystals with direct gaps over 1.2 eV, it missed the refractive index measured below the gap by 3% on average, while Abbe numbers were about a quarter too high, and absorption near the edge was often only half the measured."}, "notes": ["Local fields would lower the index and the absorption most for light polarised perpendicular to its layers. In our tests on four layered semiconductors, that index less the one within the layers was 0.2 to 0.6 too high, so a large birefringence may be half the real one, and a small one many times too small or of the wrong sign. If p, d or f levels of I form a band edge, spin–orbit coupling mixes them, which can brighten a weak or forbidden transition, though not one that parity forbids.", "The onsets share the error of HSE06's gap. We have no test on such crystals, and in our tests on other compounds of early transition metals HSE06 was usually wider than the measured gap, mostly an edge of absorption, by 0.4 to 1.0 eV."], "caution": "Some of these results are doubtful; see the notes after them.", "structure": {"cell": {"a": 7.386, "c": 6.589}, "sites": [["Nb", "3d", 0.1319, 0.8681, 0], ["Se", "1a", 0, 0, 0.2837], ["I", "3d", 0.5023, 0.4977, 0.2424], ["Br", "1b", "1/3", "2/3", 0.7967], ["Br", "3d", 0.8334, 0.1666, 0.746]], "relaxed_in": "r²SCAN+rVV10", "starting_structure": "a calculated one, made by putting other elements into a structure from the Materials Project or the Crystallography Open Database and relaxing it with the learned potential PET-OMat"}, "values": {"refractive_index_at_long_wavelengths": 2.8, "electronic_permittivity": 7.86, "refractive_index_at_589_nm": 3.22, "refractive_index_at_589_nm_by_polarisation": {"across c": 3.16, "along c": 3.34}, "birefringence_at_long_wavelengths": 0.446, "birefringence_at_589_nm": 0.188, "abbe_number": null, "onset_of_direct_absorption_at_1_per_μm_eV": 1.48, "onset_above_band_gap_eV": 0.0, "onset_of_direct_absorption_at_10_per_μm_eV": 1.71, "direct_absorption_at_589_nm_per_μm": 12, "efficiency_of_an_ideal_solar_cell_0.5_μm_thick_by_direct_absorption_percent": 32.1}, "ground_state": {"method": "r²SCAN+rVV10", "program": "dft", "energy_above_hull_meV_per_atom": 14, "magnetic_order": "none"}, "notes_on_the_results": {"notes": ["Every transition is moved up by 0.61 eV, which makes the least direct gap 1.48 eV, as in HSE06. That is also its band gap.", "The transition across r²SCAN+rVV10's least direct gap, at Γ, is weak: its Kane energy 2|p|²/m is 0.04 eV, as a mean over polarisations (0.07 across c and 0.00 along c). That is summed over the 2 transitions within about 0.03 eV of the lowest. The first transition at that point whose mean Kane energy is 1 eV or more lies 1.24 eV higher.", "The polarisations' onsets lie close together: their spread, from where one reaches 1 per μm to where all do, is 0.02 eV.", "Up to 8 eV, the mean ε₂, smoothed by 0.1 eV, has 5 peaks, of which the lowest in energy and the most prominent are 3.9 at 1.8 eV, 5.0 at 2.8 eV, 7.9 at 3.7 eV and 8.3 at 6.2 eV.", "Light of 589 nm lies above the direct gap, so the index there is the real part of a complex one, which we haven't tested and which can change fast with the wavelength. The mean index rises by 0.2193 from 656 to 486 nm, for an Abbe number of 10.0, which doesn't count, since the crystal absorbs at or near those wavelengths.", "Sunlight (AM1.5G) offers 29.6 mA/cm² above the band gap of 1.48 eV, of which a film 500 nm thick on a mirror, with no reflection at its front, absorbs 29.4. With only the radiative loss of a perfect absorber with that gap, a film's efficiency would be 32.1%.", "Spin–orbit coupling, which is left out, narrows the least direct gap by 0.11 eV, and may move the onsets by as much.", "The remaining notes are on the crystal's structure and ground state.", "At its size, the gap in r²SCAN+rVV10 is typically 20 to 40% too narrow, by our tests, and can be under half the real one."]}, "run_times": {"this_property": ["HSE06 single point with band energies (11 atoms, 4×4×4 k-mesh, bands at 6 k-points): 71 s on 16 vCPUs (AMD EPYC).", "r²SCAN+rVV10 single point with independent-particle optics (11 atoms, 150 k-points, 138 bands, k·p interpolation between the k-points): 1.7 min on 4 vCPUs (Intel Xeon).", "r²SCAN+rVV10 single point with independent-particle optics (11 atoms, 150 k-points, 1 k-point for the optics, 33 empty bands): 66 s on 4 vCPUs (Intel Xeon).", "Together these used 30 vCPU-minutes."]}}